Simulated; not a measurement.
{"formula": "FrLiAmO3", "space_group": "Cmcm", "property": "relaxed structure and formation energy", "method": {"name": "r²SCAN", "program": "dft", "known_error": "On compounds of Pa to Cm in our tests, with or without rVV10, it missed over 50 measured formation enthalpies by 0.07 to 0.08 eV per atom and 147 volumes by 2.2% on average."}, "notes": ["DFT took every step of the relaxation. No distortion of lower symmetry was looked for, except any that an order of spins or orbitals brings, so the crystal may be unstable against one.", "The values with spin–orbit coupling rest on a further run, with no atom moved and the spins started along c. All the others leave it out. With Pa to Cm we haven't tested the coupling's effect on the formation energy against measurement, and it can differ much between functionals and between programs.", "The hull is built from a list of measured and predicted phases of these elements, in the same method. Most of those were relaxed by a learned potential and then loosely by DFT, which in a few left the potential's cell as it was.", "The density takes Am's mass number as 243.", "The states at the Fermi level are averaged over about 0.1 eV.", "A label such as O1 counts that element's sites, in the structure's order.", "Our list of phases has no other structure of this formula, so none was compared.", "Nearly all the compounds of Am and Fr from which the hull is built are copies of like elements' compounds, so a missing competing phase is likelier than usual.", "A partly filled 5f shell has several states in r²SCAN, and a calculation can end in one that is up to 0.1 eV per atom above the lowest, with another gap and another ranking of the magnetic orders. In our tests against measurement, r²SCAN bound trivalent americium too weakly, by about 0.8 eV for each Am atom, and tetravalent by 0.4. So it can make americium divalent where it really isn't.", "The moments on americium are the spins alone, without the orbital moment. In trivalent americium, the usual kind, the orbital moment cancels the spin, so americium may really have no moment.", "Francium and americium have no stable isotopes, so this crystal is radioactive.", "r²SCAN can give a metal moments that are too large, or that the real one lacks, and can choose the wrong order."], "caution": "Some of these results are doubtful; see the notes after them.", "values": {"formation_energy_eV_per_atom": -2.384, "energy_above_hull_meV_per_atom": 0, "band_gap_eV": 0.0, "states_at_fermi_level_per_eV_per_atom": 0.26, "unenhanced_sommerfeld_coefficient_mJ_per_K2_per_mol_of_atoms": 0.61, "density_g_per_cm3": 8.15, "volume_Å3_per_atom": 17.69, "magnetic_order": "ferromagnetic", "kind_of_order_is_decided_in_this_method": false, "net_moment_μB_per_formula_unit": 5.0, "formation_energy_with_spin_orbit_eV_per_atom": -2.449, "band_gap_with_spin_orbit_eV": 0.0, "states_at_fermi_level_with_spin_orbit_per_eV_per_atom": 0.27, "dimensions_of_bonding": 3, "is_polar": false, "nearest_neighbours_Å": {"Li–O": 1.93, "Am–O": 2.25, "Fr–O": 3.25}, "neighbours": {"Fr": "8 O (2 at 3.25, 2 at 3.29 and 4 at 3.38 Å) [1 more O at 3.88 Å]", "Li": "4 O (2 at 1.93 and 2 at 2.01 Å) [LiO₄, with angles of 100, 126 and 136°]", "Am": "6 O (4 at 2.25 and 2 at 2.26 Å) [AmO₆ octahedron, angles 75 to 105°]", "O1": "2 Li at 2.01 Å (126° apart), 2 Am at 2.26 Å and 2 Fr at 3.29 Å", "O2": "1 Li at 1.93 Å, 2 Am at 2.25 Å and 3 Fr (1 at 3.25 and 2 at 3.38 Å)"}, "shortest_distances_of_other_pairs_Å": {"Li–Am": 2.91, "Fr–Li": 3.47, "Fr–Fr": 3.58, "Li–Li": 3.58, "Am–Am": 3.58}, "lowest_mixture_of_other_formulas": [{"formula": "Fr2AmO3", "space_group": "Cmc2_1", "share_of_atoms": 0.5, "formation_energy_eV_per_atom": -2.137, "structure_is_by_analogy": true}, {"formula": "AmO2", "space_group": "Fm-3m", "share_of_atoms": 0.25, "formation_energy_eV_per_atom": -3.092}, {"formula": "Li2O", "space_group": "Fm-3m", "share_of_atoms": 0.25, "formation_energy_eV_per_atom": -1.982, "structure_is_from": "the Materials Project"}], "energy_above_that_mixture_meV_per_atom": -47}, "structure": {"cell": {"a": 3.577, "b": 13.296, "c": 8.93}, "sites": [["Fr", "4c", 0, 0.2656, 0.25], ["Li", "4c", 0, 0.5421, 0.25], ["Am", "4a", 0, 0, 0], ["O", "4c", 0, 0.9734, 0.25], ["O", "8f", 0, 0.4033, 0.5503]], "relaxed_in": "r²SCAN", "before_relaxation": {"source": "a guess, made by putting other elements into another crystal's structure, with its cell estimated from like compounds, by learned potentials and a fit to DFT's volumes", "space_group": "Cmcm", "cell": {"a": 3.553, "b": 12.995, "c": 8.926}, "sites": [["Fr", "4c", 0, 0.264, 0.25], ["Li", "4c", 0, 0.5423, 0.25], ["Am", "4a", 0, 0, 0], ["O", "4c", 0, 0.9714, 0.25], ["O", "8f", 0, 0.4005, 0.553]]}}, "notes_on_the_results": {"notes": ["Through its 4 O, Li shares edges with 4 Am, and corners with 2 Li (Li–O–Li 126°). Through its 6 O, Am shares edges with 4 Li and 2 Am, and corners with 2 Am (Am–O–Am 162°). That count leaves out Fr.", "The formation energy is relative to bcc Fr (a calculated form, as the solid has never been made), bcc Li, distorted double hcp Am (antiferromagnetic in r²SCAN, unlike the real metal) and O₂ molecules.", "The relaxed crystal is itself among the listed phases, one built by analogy with a form of CsLiCeO₃.", "The magnetic order is undecided, since the lowest states are too close to rank with confidence.", "Its electrons could fill whole bands, but these overlap the next by at least 0.82 eV. r²SCAN puts the filled 5f levels of americium too high and the empty ones too low, which can close a gap, and then makes its magnetic order unreliable. Such salts are usually insulators, so the real crystal may well have a gap."]}, "run_times": {"relaxation_and_ground_state": ["r²SCAN single point, 6 runs (12 atoms, spin-polarised): from 35 s (120 k-points, light settings) to 69 s (160 k-points, light settings) on 4 vCPUs, summing to 5.0 min.", "r²SCAN single point, 11 runs (spin-polarised): from 21 s (12 atoms, 120 k-points, light settings) to 1.9 min (24 atoms, 216 k-points) on 16 vCPUs (Intel Xeon), summing to 10 min.", "r²SCAN relaxation (12 atoms, 270 k-points, spin-polarised, 9 steps): 4.0 min on 16 vCPUs (Intel Xeon).", "r²SCAN single point with band energies, 3 runs (12 atoms, 432 k-points, spin-polarised): from 44 s (bands at 172 k-points) to 82 s (bands at 10 k-points) on 16 vCPUs, summing to 3.3 min.", "r²SCAN single point with density of states (12 atoms, 108 k-points, 864-point k-mesh for the density of states, spin-polarised): 66 s on 16 vCPUs (Intel Xeon).", "r²SCAN+SOC single point with density of states (12 atoms, 108 k-points, 864-point k-mesh for the density of states): 6.6 min on 16 vCPUs (Intel Xeon).", "Together these used 7.1 vCPU-hours."]}}